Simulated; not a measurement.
{"formula": "V4MoIr5", "space_group": "P4/mmm", "property": "relaxed structure and formation energy", "method": {"name": "r²SCAN", "program": "dft", "known_error": "On magnetic metals in our tests, it missed measured formation enthalpies by 0.08 eV per atom and volumes by 2% on average. Its competing phases and elements may have used any of our builds. Put on one zero, their energies agreed within 0.13 meV per atom in nine of ten, but about one magnetic run in fifty ended in another state."}, "notes": ["A learned potential took the relaxation's first steps, and DFT finished it. No distortion of lower symmetry was looked for, except any that an order of spins or orbitals brings, so the crystal may be unstable against one.", "The values with spin–orbit coupling rest on a further run, with no atom moved and the spins started along c. All the others leave it out.", "The hull is built from a list of measured and predicted phases of these elements, in the same method. Most of those were relaxed by a learned potential and then loosely by DFT, which in a few left the potential's cell as it was.", "In our tests the cohesive energies of 22 transition metals missed by 0.4 eV per atom on average, and a compound carries its elements' errors in proportion.", "The states at the Fermi level are averaged over about 0.1 eV.", "A label such as V1 counts that element's sites, in the structure's order.", "The formation energy is relative to bcc V, bcc Mo and fcc Ir.", "Our list of phases has no other structure of this formula, so none was compared."], "caution": "Some of these results are doubtful; see the notes after them.", "structure": {"cell": {"a": 2.756, "c": 18.363}, "sites": [["V", "2g", 0, 0, 0.2043], ["V", "2g", 0, 0, 0.4015], ["Mo", "1a", 0, 0, 0], ["Ir", "1d", 0.5, 0.5, 0.5], ["Ir", "2h", 0.5, 0.5, 0.1066], ["Ir", "2h", 0.5, 0.5, 0.3036]], "relaxed_in": "r²SCAN", "before_relaxation": {"source": "a calculated one from the Alexandria database", "space_group": "P4/mmm", "cell": {"a": 2.758, "c": 18.605}, "sites": [["V", "2g", 0, 0, 0.2045], ["V", "2g", 0, 0, 0.4015], ["Mo", "1a", 0, 0, 0], ["Ir", "1d", 0.5, 0.5, 0.5], ["Ir", "2h", 0.5, 0.5, 0.1061], ["Ir", "2h", 0.5, 0.5, 0.3038]]}}, "values": {"formation_energy_eV_per_atom": -0.507, "energy_above_hull_meV_per_atom": 46, "cohesive_energy_eV_per_atom": 6.5, "band_gap_eV": 0.0, "states_at_fermi_level_per_eV_per_atom": 0.76, "unenhanced_sommerfeld_coefficient_mJ_per_K2_per_mol_of_atoms": 1.79, "density_g_per_cm3": 15.01, "volume_Å3_per_atom": 13.95, "magnetic_order": "ferromagnetic", "kind_of_order_is_decided_in_this_method": false, "net_moment_μB_per_formula_unit": 2.97, "formation_energy_with_spin_orbit_eV_per_atom": -0.508, "band_gap_with_spin_orbit_eV": 0.0, "states_at_fermi_level_with_spin_orbit_per_eV_per_atom": 0.77, "dimensions_of_bonding": 3, "is_polar": false, "nearest_neighbours_Å": {"V–Ir": 2.65, "Mo–Mo": 2.76}, "neighbours": {"V1": "8 Ir (4 at 2.65 and 4 at 2.67 Å) and 4 V at 2.76 Å [cuboctahedron]", "V2": "8 Ir (4 at 2.65 and 4 at 2.66 Å) and 4 V at 2.76 Å [cuboctahedron]", "Mo": "4 Mo at 2.76 Å and 8 Ir at 2.76 Å [cuboctahedron]", "Ir1": "8 V at 2.66 Å and 4 Ir at 2.76 Å [cuboctahedron]", "Ir2": "4 V at 2.65 Å, 4 Ir at 2.76 Å and 4 Mo at 2.76 Å [cuboctahedron]", "Ir3": "8 V (4 at 2.65 and 4 at 2.67 Å) and 4 Ir at 2.76 Å [cuboctahedron]"}, "shortest_distances_of_other_pairs_Å": {"V–Mo": 3.75}, "lowest_mixture_of_other_formulas": [{"formula": "VIr", "space_group": "Cmmm", "share_of_atoms": 0.8, "formation_energy_eV_per_atom": -0.605, "structure_is_from": "the Materials Project"}, {"formula": "MoIr", "space_group": "Pmma", "share_of_atoms": 0.2, "formation_energy_eV_per_atom": -0.34, "structure_is_from": "the Materials Project"}], "energy_above_that_mixture_meV_per_atom": 46}, "notes_on_the_results": {"notes": ["The magnetic order is undecided, since the lowest states are too close to rank with confidence. DFT often gives a metal weak moments that the real one lacks, so this one's may not be real."]}, "run_times": {"relaxation_and_ground_state": ["The learned potential PET-OMat, first guess at the structure, which DFT may not use (10 atoms): 11 s on 4 vCPUs (AMD EPYC).", "r²SCAN single point, 22 runs: from 8 s (10 atoms, 242 k-points, light settings) to 90 s (20 atoms, 128 k-points, spin-polarised, light settings) on 4 vCPUs (AMD EPYC), summing to 14 min.", "r²SCAN single point, 15 runs (spin-polarised): from 14 s (20 atoms, 162 k-points, light settings) to 52 s (10 atoms, 676 k-points) on 16 vCPUs (AMD EPYC), summing to 8.0 min.", "r²SCAN relaxation, 15 runs: from 12 s (10 atoms, 648 k-points, 4 steps) to 29 s (10 atoms, 256 k-points, spin-polarised, 5 steps) on 16 vCPUs, summing to 5.0 min.", "r²SCAN relaxation (10 atoms, 256 k-points, 5 steps): 18 s on 4 vCPUs (AMD EPYC).", "r²SCAN single point, 4 runs (20 atoms, 121 k-points, spin-polarised, light settings): 3.4 to 4.2 min each on 4 vCPUs (AMD EPYC), summing to 16 min.", "r²SCAN single point with band energies (10 atoms, 648 k-points, bands at 198 k-points, spin-polarised): 25 s on 16 vCPUs (AMD EPYC).", "r²SCAN single point with density of states (10 atoms, 162 k-points, 1,296-point k-mesh for the density of states, spin-polarised): 25 s on 16 vCPUs (AMD EPYC).", "r²SCAN+SOC single point with density of states (10 atoms, 162 k-points, 1,296-point k-mesh for the density of states): 48 s on 16 vCPUs (AMD EPYC).", "Together these used 5.9 vCPU-hours."]}}